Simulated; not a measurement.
{"material": "amorphous SiO₂/largely crystalline HfO₂ with an oxide layer of 50% Be and 50% Mg", "family": "dipole layers between amorphous silica and largely crystalline hafnia", "design": {"dopant": "Mg", "codopant": "Be", "share": 50}, "added_cations_1e14_per_cm2": {"Be": 3.63, "Mg": 3.63}, "method": "Learned potentials made this structure. NEP89 quenched the two films, and PET-MAD relaxed them, and then, with every mass set to 25 u, melted the middle of the stack at 5000 K, held it at 3200 K for 4.5 ps, cooled it to 1400 K in 9 ps and then to 100 K, and relaxed it. r²SCAN at 500 eV (PAW, Γ point, dipole correction) then relaxed it for up to 12 steps, towards 0.12 eV/Å. Atoms tagged 0 stayed where the potentials put them, and those tagged 2 moved as one body. The undoped stacks' and crystalline oxides' values were calculated beforehand in the DFT code, with the same PAW files. A threshold shift is the vacuum step of a blank, which is the same stack with a layer of HfO₂, less this stack's.", "check_against_measurements": "This method missed its check: for six elements, differences between mean shifts were 0.32 V off, where 0.25 was allowed and predicting no change gives 0.44. That supports a large change's direction, and not its size. The other quantities are unchecked. No measured shift was compared for Be.", "limits": "There is no silicon channel, gate metal or fixed charge, and the layer was put at the interface by hand. The potentials have no explicit long-range electrostatics. PET-MAD's energies favour large dipoles more than r²SCAN's do, so it probably exaggerates differences between layers. The slab's free faces can set its gap. The melt's height is fixed by an assumed volume for each oxide, which the added thickness mostly repeats.", "note": "This is one small glass. Its step scatters from glass to glass by 0.6 to 1.2 V, depending on the layer, so only the mean of many is a prediction. A state's shares are as the DFT code divides it among the atoms, and another division would give other shares.", "zero_of_the_shifts": "The blank only adds HfO₂ to HfO₂, which should shift nothing, yet its vacuum step lies 0.26 ± 0.05 V from that of the stack with no layer, for an unknown cause. So the zero of these shifts is unsure by about that much, and those from the blank were mostly more negative than the measured ones. This layer's mean shift is negative from the blank and positive from the stack with no layer, so the calculation doesn't show which way it moves a threshold.", "threshold_shift_of_all_cells_V": {"mean": -0.134, "standard_error": 0.073, "cells": 125, "mean_from_the_stack_with_no_layer": 0.137}, "r2SCAN": {"vacuum_step_hafnia_less_silica_eV": -1.638, "slab_gap_eV": 3.444, "highest_filled_state_shares": {"O": 0.94, "Si": 0.03, "Hf": 0.0, "Be": 0.0, "Mg": 0.03}, "lowest_empty_state_shares": {"O": 0.44, "Si": 0.01, "Hf": 0.55, "Be": 0.0, "Mg": 0.01}, "threshold_shift_V": -0.747, "largest_force_left_eV_per_angstrom": 0.294, "dopants": {"Be": {"effective_coordination_number": 3.11, "oxygen_bond_angstrom": 1.566, "share_of_its_oxygens_on_Si": 0.64, "share_of_its_oxygens_on_Hf": 0.36}, "Mg": {"effective_coordination_number": 4.15, "oxygen_bond_angstrom": 1.982, "share_of_its_oxygens_on_Si": 0.67, "share_of_its_oxygens_on_Hf": 0.56}}, "Si_O_Si_bridges": 39, "oxygens_on_one_Si": 18, "O_O_bonds": 0}, "structure_from_the_learned_potentials": {"cell_angstrom": [10.5, 10.5, 28.0], "elements": "O Si Si Si O O O Si O O O Si Si O Si O Si Si Si O Si O O Si O O O Si Si O O O O O Si O O Si O O Si O O O O Si O O Si O O O O Si O Si O O O Si Si O O Si O O O O O O O O Hf O O Hf O O O O Hf O O Hf Hf O Hf O O O Hf O Hf O O O O O Hf O Hf O O O Hf O O Hf O O Hf Hf O O Hf O O O O Hf Hf O O O O Hf O Hf O O Hf O O O Hf O O O Hf O Hf O O Hf Be Mg Mg O Be Mg O O O O O O Mg O Be Be", "tags": "1110001111100100011011100101100111000101100000110010101100000111001000012121221112122112221111122121211122121111212222112211112222121122222211211111111111111111", "positions_angstrom": [[1.872, 5.437, 11.201], [2.623, 4.042, 10.878], [6.621, 7.025, 9.227], [1.159, 3.825, 6.048], [6.919, 7.622, 6.064], [6.469, 1.469, 6.286], [9.765, 4.354, 10.008], [8.39, 5.379, 13.321], [7.314, 0.15, 13.934], [9.622, 4.463, 13.87], [7.565, 0.58, 11.226], [8.874, 3.632, 6.374], [10.361, 4.846, 8.549], [8.974, 9.18, 12.265], [3.841, 4.795, 5.852], [1.033, 4.197, 7.635], [7.846, 0.888, 6.963], [7.086, 1.375, 9.877], [4.244, 0.116, 10.038], [4.77, 3.497, 5.453], [8.151, 4.418, 10.337], [1.589, 2.99, 10.12], [4.739, 9.664, 11.239], [8.081, 8.376, 6.948], [1.217, 0.791, 8.285], [7.964, 4.731, 11.921], [1.856, 8.238, 7.466], [10.069, 8.082, 13.0], [1.504, 1.371, 9.826], [8.982, 2.022, 6.667], [10.392, 9.069, 8.918], [1.376, 1.663, 12.942], [5.747, 7.439, 10.541], [3.43, 7.645, 12.271], [2.26, 1.358, 7.182], [3.602, 4.779, 7.451], [3.718, 9.927, 8.676], [8.275, 0.134, 12.603], [2.317, 4.683, 5.26], [7.502, 2.945, 10.05], [7.433, 1.093, 15.259], [7.567, 8.204, 8.507], [1.594, 2.268, 6.034], [10.159, 4.002, 5.422], [4.715, 6.122, 5.531], [6.066, 3.047, 6.336], [4.284, 0.277, 16.535], [5.47, 1.169, 9.782], [0.318, 7.854, 7.942], [0.245, 6.421, 8.715], [0.238, 0.828, 10.682], [8.157, 9.908, 6.407], [7.088, 5.423, 14.336], [4.162, 3.597, 8.394], [9.013, 6.878, 13.286], [4.947, 8.142, 11.808], [7.372, 3.883, 5.812], [3.384, 2.216, 7.995], [7.768, 0.681, 8.548], [3.17, 9.232, 7.299], [5.41, 7.195, 6.54], [3.957, 4.041, 9.931], [7.468, 5.695, 9.617], [2.12, 2.735, 15.511], [5.585, 6.609, 8.056], [2.811, 0.039, 6.406], [3.274, 2.021, 14.618], [9.612, 7.793, 6.821], [8.996, 4.578, 7.696], [4.389, 8.449, 6.608], [5.712, 3.369, 7.908], [5.909, 8.028, 13.117], [4.29, 10.5, 22.311], [5.624, 6.038, 16.643], [5.762, 0.001, 20.926], [8.531, 3.48, 18.601], [2.997, 8.758, 22.684], [8.282, 6.999, 20.732], [1.896, 1.794, 19.18], [7.273, 8.82, 19.023], [0.61, 1.446, 17.754], [8.285, 3.5, 20.733], [0.241, 8.844, 14.276], [4.29, 3.5, 22.314], [6.874, 5.253, 21.218], [1.706, 8.77, 19.121], [6.244, 7.21, 14.96], [5.757, 7.002, 20.924], [0.191, 1.75, 22.734], [0.19, 8.752, 22.737], [8.236, 0.074, 18.579], [2.514, 2.744, 17.046], [3.494, 3.356, 18.66], [10.375, 3.474, 17.579], [3.153, 5.296, 18.366], [3.036, 0.001, 20.726], [5.438, 8.749, 22.739], [4.293, 8.467, 18.235], [9.542, 3.5, 22.314], [7.533, 7.799, 16.294], [1.623, 5.255, 21.212], [1.416, 4.077, 15.024], [2.893, 0.868, 10.536], [0.603, 7.978, 11.733], [1.627, 1.752, 21.211], [0.506, 7.004, 20.921], [5.126, 3.464, 17.461], [6.877, 1.75, 21.219], [9.525, 1.64, 18.994], [7.092, 1.859, 18.858], [7.812, 7.079, 18.158], [0.65, 8.523, 17.521], [5.762, 3.502, 20.927], [8.131, 4.021, 16.666], [1.626, 8.753, 21.21], [0.511, 0.002, 20.921], [0.188, 5.252, 22.737], [5.435, 5.252, 22.74], [9.852, 10.121, 17.521], [5.605, 1.549, 17.308], [9.54, 7.001, 22.314], [8.288, 10.494, 20.734], [7.463, 5.218, 19.005], [4.401, 1.386, 18.898], [8.871, 1.764, 15.379], [3.304, 10.161, 18.534], [3.034, 3.503, 20.73], [9.544, 10.498, 22.313], [8.248, 5.253, 22.688], [8.251, 1.753, 22.689], [2.498, 8.018, 14.399], [2.994, 5.257, 22.683], [7.22, 0.297, 16.712], [1.811, 10.347, 17.201], [6.875, 8.751, 21.217], [3.03, 7.01, 20.728], [0.509, 3.503, 20.922], [2.998, 1.754, 22.683], [4.287, 7.003, 22.312], [5.438, 1.75, 22.74], [3.847, 6.838, 17.273], [2.629, 10.006, 14.43], [8.248, 8.75, 22.69], [9.8, 3.462, 15.618], [3.492, 0.459, 15.23], [0.728, 0.297, 14.252], [1.274, 4.727, 13.187], [1.997, 7.512, 16.391], [1.912, 6.904, 11.929], [6.305, 4.252, 16.012], [9.728, 7.227, 18.004], [1.495, 6.58, 13.508], [6.274, 2.23, 15.389], [4.243, 7.517, 15.247], [2.981, 3.56, 12.393], [9.528, 1.054, 12.981], [10.245, 9.401, 10.65], [0.766, 1.767, 15.635], [2.727, 2.24, 13.091], [0.188, 1.421, 12.087]]}, "structure_after_r2SCAN": {"cell_angstrom": [10.5, 10.5, 28.0], "elements": "O Si Si Si O O O Si O O O Si Si O Si O Si Si Si O Si O O Si O O O Si Si O O O O O Si O O Si O O Si O O O O Si O O Si O O O O Si O Si O O O Si Si O O Si O O O O O O O O Hf O O Hf O O O O Hf O O Hf Hf O Hf O O O Hf O Hf O O O O O Hf O Hf O O O Hf O O Hf O O Hf Hf O O Hf O O O O Hf Hf O O O O Hf O Hf O O Hf O O O Hf O O O Hf O Hf O O Hf Be Mg Mg O Be Mg O O O O O O Mg O Be Be", "tags": "1110001111100100011011100101100111000101100000110010101100000111001000012121221112122112221111122121211122121111212222112211112222121122222211211111111111111111", "positions_angstrom": [[1.928, 5.372, 11.203], [2.611, 3.954, 10.848], [6.656, 6.994, 9.209], [1.159, 3.825, 6.048], [6.919, 7.622, 6.064], [6.469, 1.469, 6.286], [9.787, 4.336, 9.998], [8.595, 5.345, 13.303], [7.494, 0.077, 13.919], [9.831, 4.446, 13.85], [7.592, 0.445, 11.187], [8.874, 3.632, 6.374], [10.361, 4.846, 8.549], [9.29, 9.319, 12.393], [3.841, 4.795, 5.852], [1.033, 4.197, 7.635], [7.846, 0.888, 6.963], [7.112, 1.332, 9.896], [4.259, 0.097, 10.04], [4.77, 3.497, 5.453], [8.182, 4.382, 10.342], [1.55, 2.956, 10.082], [4.704, 9.619, 11.245], [8.081, 8.376, 6.948], [1.217, 0.791, 8.285], [8.078, 4.726, 11.929], [1.856, 8.238, 7.466], [10.253, 8.074, 13.078], [1.501, 1.337, 9.819], [8.982, 2.022, 6.667], [10.392, 9.069, 8.918], [1.517, 1.196, 12.903], [5.844, 7.436, 10.545], [3.593, 7.483, 12.274], [2.26, 1.358, 7.182], [3.602, 4.779, 7.451], [3.718, 9.927, 8.676], [8.406, 0.23, 12.567], [2.317, 4.683, 5.26], [7.52, 2.905, 10.103], [7.712, 0.972, 15.254], [7.567, 8.204, 8.507], [1.594, 2.268, 6.034], [10.159, 4.002, 5.422], [4.715, 6.122, 5.531], [6.066, 3.047, 6.336], [4.57, 0.193, 16.46], [5.492, 1.138, 9.816], [0.318, 7.854, 7.942], [0.245, 6.421, 8.715], [0.277, 0.755, 10.69], [8.157, 9.908, 6.407], [7.303, 5.37, 14.33], [4.162, 3.597, 8.394], [9.137, 6.889, 13.264], [5.047, 8.118, 11.802], [7.372, 3.883, 5.812], [3.384, 2.216, 7.995], [7.768, 0.681, 8.548], [3.17, 9.232, 7.299], [5.41, 7.195, 6.54], [3.965, 3.989, 9.942], [7.475, 5.651, 9.619], [2.394, 2.554, 15.394], [5.585, 6.609, 8.056], [2.811, 0.039, 6.406], [3.489, 1.79, 14.459], [9.612, 7.793, 6.821], [8.996, 4.578, 7.696], [4.389, 8.449, 6.608], [5.712, 3.369, 7.908], [6.018, 8.056, 13.119], [4.664, 10.284, 22.186], [6.173, 6.089, 16.86], [6.137, -0.215, 20.801], [8.858, 3.299, 18.497], [3.372, 8.542, 22.558], [8.657, 6.783, 20.607], [2.195, 1.507, 19.022], [7.599, 8.588, 18.897], [0.855, 1.213, 17.623], [8.66, 3.284, 20.608], [0.49, 8.668, 14.405], [4.665, 3.285, 22.189], [7.249, 5.037, 21.092], [1.977, 8.599, 18.985], [6.547, 7.172, 14.879], [6.132, 6.786, 20.799], [0.566, 1.534, 22.609], [0.565, 8.536, 22.611], [8.514, -0.138, 18.456], [2.843, 2.612, 16.904], [3.773, 3.197, 18.541], [10.685, 3.265, 17.468], [3.442, 5.142, 18.331], [3.411, -0.214, 20.6], [5.812, 8.533, 22.614], [4.582, 8.389, 18.131], [9.917, 3.284, 22.189], [7.886, 7.817, 16.104], [1.998, 5.039, 21.087], [1.651, 3.88, 14.913], [2.922, 0.886, 10.514], [0.765, 7.922, 11.797], [2.002, 1.537, 21.086], [0.881, 6.788, 20.796], [5.421, 3.392, 17.395], [7.252, 1.535, 21.094], [9.806, 1.434, 18.879], [7.395, 1.684, 18.762], [8.009, 6.871, 17.926], [0.907, 8.277, 17.396], [6.137, 3.286, 20.802], [8.47, 3.951, 16.566], [2.001, 8.537, 21.084], [0.886, -0.214, 20.795], [0.563, 5.036, 22.612], [5.81, 5.036, 22.615], [10.131, 9.895, 17.446], [5.899, 1.455, 17.254], [9.914, 6.785, 22.188], [8.663, 10.279, 20.608], [7.799, 5.009, 18.92], [4.694, 1.272, 18.814], [9.174, 1.549, 15.493], [3.542, 10.061, 18.386], [3.409, 3.287, 20.605], [9.919, 10.283, 22.188], [8.623, 5.037, 22.562], [8.626, 1.537, 22.563], [2.864, 7.715, 14.39], [3.369, 5.041, 22.558], [7.427, 0.118, 16.648], [2.069, 10.137, 16.995], [7.25, 8.535, 21.092], [3.405, 6.794, 20.602], [0.884, 3.287, 20.796], [3.373, 1.538, 22.557], [4.662, 6.787, 22.187], [5.813, 1.535, 22.614], [4.2, 6.682, 17.311], [3.091, 9.689, 14.386], [8.623, 8.534, 22.565], [10.083, 3.291, 15.524], [3.836, 0.277, 15.13], [1.255, -0.038, 14.368], [1.371, 4.628, 13.146], [2.375, 7.3, 16.386], [2.025, 6.809, 11.954], [6.627, 4.217, 16.028], [9.971, 6.98, 17.756], [1.677, 6.435, 13.526], [6.617, 2.172, 15.38], [4.537, 6.95, 15.199], [2.882, 3.355, 12.34], [9.429, 1.424, 12.839], [10.42, 9.319, 10.677], [1.055, 1.582, 15.536], [2.783, 1.974, 12.972], [0.253, 1.314, 12.12]]}, "run_times": ["melt and quench of 2 cells with the learned potential PET-MAD, 64 runs (160 atoms): 2,148 to 7,943 s each on 4 vCPUs (AMD EPYC, Intel Xeon).", "r²SCAN relaxation, 126 runs (160 atoms): 101 to 791 s each on 16 vCPUs (AMD EPYC, Intel Xeon).", "HSE06 single point, 4 runs (160 atoms): 426 to 880 s each on 16 vCPUs (AMD EPYC, Intel Xeon)."]}